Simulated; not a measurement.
{"what": "Decomposition of CH3CCCCH in the gas", "formula": "C5H4", "about": "The first step by which one uncharged molecule falls into two, in the gas, which competes with atomic layer deposition. Routes of several steps, chains of radicals, reactions between molecules and those on surfaces weren't searched, and any of them can be far faster. The molecule is a precursor, a co-reactant or a possible by-product of a cycle that deposits a conductor, and may never have been made. Formulas show which atoms are joined, and no multiple bonds.", "method": {"program": "The DFT code, in Gaussian basis sets, with all electrons and scalar relativity (X2C), but for the values that are marked as in plane waves.", "search": "The learned potential OrbMol-v2 searched each species' shapes, conformers and spins. It also ranked the breaking of every bond outside a ring, and the usual eliminations, in which an atom or group moves through a ring of up to six to another that then leaves. It sought the saddles of up to six with low products. DFT followed the loss of each ligand from a metal, and what the potential found likeliest of the rest. Retro-ene steps, those that break two bonds of a ring, and most within one alkyl group weren't searched.", "structures": "The lowest few forms of each low spin, and the saddles, were relaxed in PBE0-D3(BJ), which also gave the harmonic vibrations. That used x2c-TZVPPall on C and H, and the energies' basis on other atoms.", "energies": "Single points on those structures, each with a search for lower electronic states, in x2c-TZVPPall (quadruple zeta from K on) with added diffuse functions, and with no counterpoise correction. Open shells are unrestricted, and so is a singlet where that lowers it. Each species has the spin that is lowest in ωB97M-V, which is the main method, and a saddle has the molecule's. ωB97M(2) is a double hybrid, which can fail badly for a partly filled d shell.", "CCSD(T)": "On restricted Hartree–Fock orbitals, in x2c-TZVPPall, plus MP2's change on going to x2c-QZVPPall with added diffuse functions. Hf to Hg instead have cc-pwCVTZ-PP and cc-pwCVQZ-PP, with core potentials. The valence is correlated, with any shells just under it. It isn't extrapolated to a complete basis.", "plane_waves": "Four functionals that are used on metals' surfaces are shown for comparison, and enter no rate. They are PAW single points on the same structures and spins, with 10 Å or more between periodic images, and cutoffs centred on 510 or 570 eV. RPBE has no dispersion, and optB88-vdW is close kin to rev-vdW-DF2, so their agreement shows little.", "thermal_terms": "An ideal gas of rigid rotors with unscaled harmonic vibrations, in one conformer. The entropy of modes under about 100 cm⁻¹ is damped by Grimme's formula. All the methods share these terms, and the spin–orbit shift.", "charges_and_bond_orders": "Intrinsic charges come from the DFT code's own form of intrinsic atomic orbitals, and bond orders are Wiberg–Mayer indices in similar orbitals.", "rates": "A channel with a saddle has transition-state theory's rate, with no tunnelling. One without is a rough ceiling, as no path was calculated: the equilibrium constant, times the rate at which its products would rejoin at every collision of hard spheres 5 Å across. That ceiling and kT/h cap every channel. A barrier to rejoining, a change of spin or the need to line up can make the real rate lower by powers of ten. Each is then slowed to 100 Pa of N2 by Lindemann and Hinshelwood's formula, with strong collisions and harmonic states. They're forward rates alone, and an error of 10 kJ/mol changes one 8-fold at 300 °C. The shared entropies' error can be tenfold too, and isn't in the spread."}, "check_against_measurements": "On 36 measured main-group bond enthalpies (nearly all to H, halogens or alkyls, and none of them to Ga or In), ωB97M-V is off by a mean of 10 kJ/mol (3.1%), and passes the marks that were set beforehand. Against 5 measured rates of silanes' and aluminium alkyls' eliminations at high pressure, the rates were off by a mean factor of 18.1 in ωB97M-V, 19.8 in PBE0-D3(BJ) and 86.0 in r²SCAN-D4. As free-energy barriers, in ωB97M-V, 8 differences between them of over 0.2 eV (0.68 on average) were 29% off, and 100% had the right sign. So ωB97M-V missed our pass mark (tenfold, with differences under 50% off and 85% right in sign). No transition metal's rate was checked, nor the slowing at low pressure.", "searched": {"starts_of_the_molecule": 32, "channels_ranked_by_the_learned_potential": 6, "saddles_sought": 0, "saddles_that_it_found": 0}, "doubts": ["A molecule with a ring or a multiple bond often falls apart fastest by a shift of hydrogen, a retro-ene step or its ring's opening, which the total lacks."], "channels": [{"reaction": "CH3CCCCH → CH2CCCCH + H", "how": "a covalent bond breaks", "products_less_the_molecule": {"enthalpy_at_298_K_kJ_per_mol": {"ωB97M-V": 367.3, "PBE0-D3(BJ)": 345.6, "r²SCAN-D4": 332.4, "ωB97M(2)": 376.1, "CCSD(T)": 372.1}, "agreement": "They agree on its sign, and span 44 kJ/mol, or 12% of ωB97M-V's.", "the_same_in_plane_waves": {"rev-vdW-DF2": 347.0, "r²SCAN+rVV10": 332.8, "optB88-vdW": 343.2, "RPBE": 327.5}, "PBE0-D3(BJ)_entropy_at_298_K_and_1_bar_J_per_mol_K": 121}, "ceiling_on_the_forward_rate_at_300_°C": {"log10_per_s_in_100_Pa_of_N2": {"ωB97M-V": -16.4, "PBE0-D3(BJ)": -14.4, "r²SCAN-D4": -13.2, "ωB97M(2)": -17.2, "CCSD(T)": -16.8}, "in_ωB97M-V": {"at_high_pressure": {"log10_per_s": -16.4, "Arrhenius_energy_kJ_per_mol": 370, "log10_of_the_prefactor_per_s": 17.3}, "log10_of_the_share_of_10_Pa_of_this_reactant_that_this_step_alone_would_split_at_equilibrium": -11.5}}}], "these_channels_together": {"conditions": "10 Pa of the vapour in 100 Pa of N2. In ωB97M-V at 300 °C the fastest is CH3CCCCH → CH2CCCCH + H, which has only a ceiling. It's for single molecules, with no oligomer counted.", "fastest_of_them_at_300_°C": "the same in every method", "log10_of_the_ceiling_on_the_forward_rate_per_s": {"100 °C": {"ωB97M-V": -34.4, "PBE0-D3(BJ)": -31.4, "r²SCAN-D4": -29.5, "ωB97M(2)": -35.6, "CCSD(T)": -35.1}, "200 °C": {"ωB97M-V": -23.5, "PBE0-D3(BJ)": -21.1, "r²SCAN-D4": -19.7, "ωB97M(2)": -24.5, "CCSD(T)": -24.1}, "300 °C": {"ωB97M-V": -16.4, "PBE0-D3(BJ)": -14.4, "r²SCAN-D4": -13.2, "ωB97M(2)": -17.2, "CCSD(T)": -16.8}, "400 °C": {"ωB97M-V": -11.4, "PBE0-D3(BJ)": -9.7, "r²SCAN-D4": -8.7, "ωB97M(2)": -12.1, "CCSD(T)": -11.8}}, "spread_across_methods_in_powers_of_ten": {"100 °C": 6.1, "200 °C": 4.8, "300 °C": 4.0, "400 °C": 3.4}, "°C_at_which_the_ceiling_on_the_forward_rate_reaches_0.01_per_s": {"ωB97M-V": 730, "PBE0-D3(BJ)": 675, "r²SCAN-D4": 640, "ωB97M(2)": 755, "CCSD(T)": 740}, "°C_at_which_CH3CCCCH → CH2CCCCH + H_alone_would_split_1%_of_10_Pa_of_its_reactant_at_equilibrium": {"ωB97M-V": "over 800", "PBE0-D3(BJ)": "over 800", "r²SCAN-D4": "over 800", "ωB97M(2)": "over 800", "CCSD(T)": "over 800"}}, "species": [{"species": "CH3CCCCH", "spin_in_ωB97M-V": "singlet", "in_PBE0-D3(BJ)": {"bond_lengths_Å": {"C–H": [1.06, 1.09], "C–C": [1.21, 1.36, 1.45]}, "dipole_moment_D": 1.38, "highest_filled_level_eV": -7.17, "orbital_gap_eV": 6.68, "zero_point_energy_kJ_per_mol": 173.4, "entropy_at_298_K_J_per_mol_K": 293, "atoms_Å": "C 0.000 0.000 0.000; H -0.071 0.989 -0.383; C 0.080 -1.122 0.434; C 0.171 -2.390 0.924; C 0.252 -3.514 1.358; C 0.348 -4.858 1.878; H -0.565 -5.421 1.672; H 0.502 -4.847 2.960; H 1.185 -5.392 1.423"}}, {"species": "CH2CCCCH", "spin_in_ωB97M-V": "doublet", "in_PBE0-D3(BJ)": {"bond_lengths_Å": {"C–H": [1.06, 1.08], "C–C": [1.21, 1.24, 1.34]}, "atoms_Å": "C 0.000 0.000 0.000; H 0.584 -0.808 -0.370; C -0.667 0.922 0.423; C -1.404 1.941 0.890; C -2.083 2.881 1.320; C -2.822 3.903 1.787; H -2.801 4.169 2.837; H -3.452 4.481 1.124"}}, {"species": "H", "spin_in_ωB97M-V": "doublet"}], "relaxed_again_in_plane_waves": {"method": "From the same search, relaxed in rev-vdW-DF2 with the spin held, and with vibrations by finite differences. Its entropy is harmonic, at 1 bar, with softer modes raised to 50 cm⁻¹.", "species": [{"species": "CH3CCCCH", "in_rev-vdW-DF2": {"spin": "singlet", "entropy_at_298_K_J_per_mol_K": 298, "wavenumbers_cm⁻¹_(imaginary_as_negative)": "140 140 317 317 491 492 580 581 674 1007 1007 1173 1365 1420 1420 2092 2264 2935 2993 2994 3389"}}]}, "run_times": ["search over shapes, conformers and spins, with the learned potential OrbMol-v2, 2 runs (8 to 9 atoms): 24 to 28 s each on 4 vCPUs (AMD EPYC).", "rev-vdW-DF2 relaxations and vibrations in plane waves, in the DFT code (9 atoms): 597 s on 8 vCPUs (AMD EPYC).", "single points in four functionals in plane waves, in the DFT code, 4 runs (1 to 9 atoms): 71 to 282 s each on 8 vCPUs (AMD EPYC).", "PBE0-D3(BJ) relaxations and vibrations, in the DFT code, 3 runs (1 to 9 atoms): 3 to 126 s each on 4 vCPUs (AMD EPYC).", "single points in four functionals, with PBE0's charges and bond orders, in the DFT code, 3 runs (1 to 9 atoms): 4 to 40 s each on 4 vCPUs (AMD EPYC).", "survey of the ways to fall apart, with the learned potential OrbMol-v2 (9 atoms): 27 s on 4 vCPUs (AMD EPYC).", "CCSD(T) in a triple-zeta basis, and MP2 in a quadruple-zeta one, in the DFT code, 2 runs (8 to 9 atoms): 13 to 60 s each on 8 vCPUs (AMD EPYC).", "CCSD(T) in a triple-zeta basis, and MP2 in a quadruple-zeta one, in the DFT code (1 atoms): 2 s on 4 vCPUs (AMD EPYC)."]}